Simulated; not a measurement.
{"formula": "Pd4Al3Si", "space_group": "R3", "property": "plasma frequency and Fermi velocity", "method": {"name": "r²SCAN", "program": "The DFT code and BoltzTraP2 26.3.1", "known_error": "In our tests on 28 metals, its plasma frequencies missed the measured ones by 13% in the median and were mostly too high, most of all in the magnets Fe and FeSn, at 1.7 and 2.6 times the measured."}, "notes": ["BoltzTraP2 interpolated the bands from 342 irreducible k-points. The sums over the Fermi surface are at 300 K, without spin–orbit coupling. The plasma frequency is Drude's, unscreened. All electrons are taken to have one mean free path λ, which isn't calculated. Correlations that make electrons heavier are left out."], "values": {"plasma_frequency_eV": 4.55, "rms_fermi_velocity_1e5_m_per_s": 7.61, "resistivity_times_mean_free_path_1e-16_ohm_m2": 18.9, "lowest_plasma_frequency_eV": 4.51, "highest_plasma_frequency_eV": 4.63, "resistivity_times_mean_free_path_along_best_axis_1e-16_ohm_m2": 18.3, "resistivity_times_mean_free_path_along_worst_axis_1e-16_ohm_m2": 19.2}, "structure": {"cell": {"a": 6.891, "c": 8.297}, "sites": [["Pd", "3a", 0, 0, 0], ["Pd", "9b", 0.0349, 0.264, 0.479], ["Al", "9b", 0.1087, 0.7078, 0.9069], ["Si", "3a", 0, 0, 0.7019]], "relaxed_in": "r²SCAN", "starting_structure": "a calculated one from the Materials Project"}, "ground_state": {"method": "r²SCAN", "program": "dft", "energy_above_hull_meV_per_atom": 3, "magnetic_order": "none"}, "notes_on_the_results": {"notes": ["The plasma frequency is 4.51 eV in the ab plane and 4.63 along c, with a root mean square of 4.55. On their own k-mesh, these sums have 0.19 states per eV and atom at the Fermi level.", "The resistivity times λ is 19.2 × 10⁻¹⁶ Ω m² in the ab plane and 18.3 along c, with a harmonic mean of 18.9."]}, "run_times": {"this_property": ["r²SCAN single point with band energies (8 atoms, 432 k-points, bands at 120 k-points): 27 s on 4 vCPUs (AMD EPYC).", "r²SCAN single point with band energies, 2 runs (8 atoms, 432 k-points): 15 s (bands at 320 k-points) and 16 s (bands at 342 k-points) on 16 vCPUs (AMD EPYC).", "BoltzTraP2, band interpolation and Boltzmann transport, 2 runs (8 atoms): 5 s (2 bands, 120 irreducible k-points) and 5 s (3 bands, 342 irreducible k-points) on 4 vCPUs (AMD EPYC).", "Together these used 11 vCPU-minutes."]}}